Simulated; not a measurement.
{"formula": "NiPdGe", "space_group": "P4/nmm", "property": "thermal expansion", "method": {"name": "the quasi-harmonic approximation to first order (Grüneisen's relation), by finite displacements in r²SCAN", "program": "The DFT code for the forces and stresses, with our own scripts for the phonons and their sums", "known_error": "In our test of r²SCAN on 24 metals, mostly elements, the mean coefficient near 300 K was typically 10% from the measured one, and nine in ten were within 27%, while along an axis r²SCAN and PBEsol differed by up to 7 × 10⁻⁶/K in seven metals, and by 17 in a layered one."}, "notes": ["The phonons are frozen waves at 2 special wavevectors, in supercells of up to 24 atoms, with the crystal pulled and pushed by up to 0.8%.", "The modes and the stiffness are kept as at 0 K, so above 300 K a real crystal's coefficient usually rises further than these do.", "The full quasi-harmonic approximation, which lets the crystal soften as it swells, is no surer than the first order. Here the full approximation takes each frequency as a straight line in the strain. In our test on seven cubic crystals, a fifth to a third of its rise over the first-order value came from that simplification.", "In our test, a finer set of wavevectors typically moved the Grüneisen parameter of a group of modes by under 0.1, but by up to 0.4, and its mean frequency by up to 6%.", "The listed modes are at the volume of 0 K, and their Grüneisen parameters are for pressure from all sides. A single mode's is less sure than a group's, above all at a low frequency.", "In a metal the axes are much less sure than their mean.", "Left out are defects, melting and other changes of phase, and any anharmonicity beyond the modes' shift with strain.", "A mean coefficient is over the directions, and at one temperature unless a range is named. The bulk moduli are Reuss's bound. Those at 0 and 300 K are the static lattice's at those temperatures' volumes, so they have only the softening that comes from swelling. The modes are grouped by frequency, and their Grüneisen parameters are weighted by heat capacity. Those, the thermal pressures and any compliances are at the volume of 0 K with zero-point motion, and the mean coefficient is the thermal pressure over three times the modulus there.", "Wavevectors q are in the reciprocal axes of the conventional cell."], "caution": "The crystal's structure or ground state is in some doubt; see the notes after the results.", "values": {"mean_linear_expansion_at_300_K_1e-6_per_K": 12.2, "expansion_by_axis_at_300_K_1e-6_per_K": {"a": 12.1, "b": 12.1, "c": 12.3}, "thermal_pressure_by_axis_at_300_K_MPa_per_K": {"a": 6.1, "b": 6.1, "c": 6.8}, "compliances_at_0_K_per_TPa": {"S11 + S12": 4.03, "S13": -1.8, "S33": 4.99}, "mean_linear_expansion_by_temperature_1e-6_per_K": {"100 K": 8.3, "200 K": 11.3, "300 K": 12.2, "400 K": 12.5, "500 K": 12.7, "700 K": 12.8, "1000 K": 13.0, "1300 K": 13.0}, "mean_linear_expansion_from_300_to_1000_K_1e-6_per_K": 12.7, "fully_quasi_harmonic_expansion_at_300_K_1e-6_per_K": 13.1, "electrons_part_of_expansion_1e-6_per_K": 0.1, "mean_gruneisen_parameter_at_300_K": 2.17, "mean_frequency_by_third_of_the_modes_cm-1": {"lowest": 95, "middle": 161, "highest": 257}, "gruneisen_parameter_by_third_of_the_modes": {"lowest": 2.3, "middle": 2.2, "highest": 1.9}, "part_of_mean_expansion_by_third_of_the_modes_1e-6_per_K": {"lowest": 4.5, "middle": 4.2, "highest": 3.3}, "thermal_pressure_at_300_K_MPa_per_K": 6.2, "zero_point_swelling_percent_of_volume": 0.45, "volume_at_300_K_Å3_per_atom": 13.66, "density_at_300_K_g_per_cm3": 9.63, "static_bulk_modulus_GPa": 175, "bulk_modulus_at_0_K_GPa": 171, "bulk_modulus_at_300_K_GPa": 165, "heat_capacity_at_constant_pressure_at_300_K_J_per_K_mol_atoms": 24.1, "specific_heat_at_300_K_J_per_g_K": 0.304, "electrons_part_of_heat_capacity_J_per_K_mol_atoms": 0.1, "calculated_wavevectors": [{"at": "q = (1/4, 0, 1/4)", "percent_of_zone": 50.0, "modes_as_cm-1_and_gruneisen_parameter": [[61, 1.6], [67, 2.9], [93, 2.4], [95, 2.6], [103, 2.4], [127, 3.3], [129, 2.5], [133, 2.4], [150, 2.5], [159, 2.4], [184, 1.79], [195, 1.96], [230, 1.77], [241, 1.8], [258, 1.8], [266, 1.99], [277, 2.0], [289, 1.89]]}, {"at": "q = (1/2, 1/4, 1/4)", "percent_of_zone": 50.0, "modes_as_cm-1_and_gruneisen_parameter": [[90, 2.3], [90, 2.3], [103, 2.3], [103, 2.3], [108, 2.2], [108, 2.2], [125, 2.3], [125, 2.3], [172, 1.89], [172, 1.89], [192, 2.01], [192, 2.01], [220, 1.88], [220, 1.88], [254, 2.0], [254, 2.0], [291, 1.98], [291, 1.98]]}]}, "measured": ["Measured: density 9.74 g/cm³ (PbFCl type, X-ray density, X-ray diffraction)."], "structure": {"origin_choice": 2, "cell": {"a": 3.609, "c": 6.214}, "sites": [["Ni", "2a", 0.75, 0.25, 0], ["Pd", "2c", 0.25, 0.25, 0.3604], ["Ge", "2c", 0.25, 0.25, 0.7561]], "relaxed_in": "r²SCAN", "starting_structure": "a calculated one from the Materials Project"}, "ground_state": {"method": "r²SCAN", "program": "dft", "energy_above_hull_meV_per_atom": 0, "magnetic_order": "none"}, "notes_on_the_results": {"notes": ["The wavevectors were chosen by the learned potentials PET-OMAD and PET-MAD, which give 14.0 and 12.9 × 10⁻⁶/K for the mean coefficient at 300 K, on structures that the potentials relaxed and DFT didn't. In our tests such a set typically missed a denser one's mean coefficient by 1%, and one time in ten by 4%, and an axis by three times as much.", "No mode at these wavevectors has a negative Grüneisen parameter.", "In DFT the crystal has no imaginary mode at the wavevectors that were calculated for these numbers, near the volume that zero-point motion gives it. The electrons are smeared by 0.25 eV, which can hide an instability that comes from states near the Fermi level. The crystal is stable throughout the zone in the learned potentials PET-OMAD, PET-MAD and PET-OMat, on structures that the potentials relaxed and DFT didn't.", "A separate calculation of its harmonic spectrum, by frozen waves, found no imaginary mode at its own wavevectors.", "The remaining notes are on the crystal's structure and ground state.", "Learned potentials relaxed some other structures of this formula and put them higher, and DFT didn't calculate them, so one may still be lower."]}, "run_times": {"this_property": ["The learned potential PET-OMAD, relaxation, and quasi-harmonic phonons in supercells (6-atom unit cell): 99 s on 4 vCPUs (AMD EPYC).", "The learned potential PET-MAD, relaxation, and quasi-harmonic phonons in supercells (6-atom unit cell): 2.3 min on 4 vCPUs (AMD EPYC).", "The learned potential PET-OMat, relaxation, and quasi-harmonic phonons in supercells (6-atom unit cell): 95 s on 4 vCPUs (AMD EPYC).", "r²SCAN single point, 14 runs (6 atoms, 1,152 k-points): 14 to 20 s each on 4 vCPUs (AMD EPYC), summing to 3.9 min.", "r²SCAN single point, 44 runs (24 atoms): from 29 s (84 k-points) to 53 s (100 k-points) on 16 vCPUs (AMD EPYC), summing to 27 min.", "Together these used 7.7 vCPU-hours."]}}